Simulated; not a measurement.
{"formula": "RbV5Se8", "space_group": "C2/m", "property": "plasma frequency and Fermi velocity", "method": {"name": "r²SCAN", "program": "The DFT code and BoltzTraP2 26.3.1", "known_error": "In our tests on 28 metals, its plasma frequencies missed the measured ones by 13% in the median and were mostly too high, most of all in the magnets Fe and FeSn, at 1.7 and 2.6 times the measured."}, "notes": ["BoltzTraP2 interpolated the bands from 514 irreducible k-points. The sums over the Fermi surface are at 300 K, without spin–orbit coupling. The plasma frequency is Drude's, unscreened. All electrons are taken to have one mean free path λ, which isn't calculated. Correlations that make electrons heavier are left out.", "These are the figures of the magnetic order that is given, and can change much with that order.", "The remaining notes are on the crystal's structure and ground state.", "r²SCAN can give a metal moments that are too large, or that the real one lacks, and can choose the wrong order.", "r²SCAN's large moments on V made several metals' volumes over 5% too large in our tests."], "caution": "Some of these results are doubtful; see the notes after them.", "structure": {"cell": {"a": 18.589, "b": 3.678, "c": 9.174, "beta": 103.58}, "sites": [["Rb", "2a", 0, 0, 0], ["V", "2d", 0, 0.5, 0.5], ["V", "4i", 0.1517, 0, 0.493], ["V", "4i", 0.206, 0, 0.8373], ["Se", "4i", 0.071, 0, 0.6689], ["Se", "4i", 0.261, 0, 0.3477], ["Se", "4i", 0.3338, 0, 0.0087], ["Se", "4i", 0.4114, 0, 0.6731]], "relaxed_in": "r²SCAN", "starting_structure": "a calculated one from the Materials Project"}, "values": {"plasma_frequency_eV": 0.51, "rms_fermi_velocity_1e5_m_per_s": 1.21, "resistivity_times_mean_free_path_1e-16_ohm_m2": 258, "lowest_plasma_frequency_eV": 0.41, "highest_plasma_frequency_eV": 0.61, "resistivity_times_mean_free_path_along_best_axis_1e-16_ohm_m2": 188, "resistivity_times_mean_free_path_along_worst_axis_1e-16_ohm_m2": 348, "spin_polarisation_of_current_percent": 100}, "ground_state": {"method": "r²SCAN", "program": "dft", "energy_above_hull_meV_per_atom": 0, "magnetic_order": "ferromagnetic"}, "notes_on_the_results": {"notes": ["The plasma frequency is 0.61 eV at 24° from the normal to the ab plane, 0.48 along b and 0.41 along [10−1], with a root mean square of 0.51.", "The resistivity times λ is 188 × 10⁻¹⁶ Ω m² at 28° from the normal to the ab plane, 292 along b and 348 at 5° from [10−1], with a harmonic mean of 258.", "The mean plasma frequency is 0.51 eV for the majority spin and 0.00 eV for the minority spin, which add in squares. In these sums the two spins have 0.15 and 0.00 states per eV and atom. With one relaxation time, the current's spin polarisation is 100%, in favour of the majority spin.", "In this method it has few carriers, whose number rests on a slight overlap of the bands, so these figures are only rough.", "The remaining notes are on the crystal's structure and ground state.", "The ground state's bands, in r²SCAN, touch or overlap only slightly, and that functional can close a real gap."]}, "run_times": {"this_property": ["r²SCAN single point with band energies, 5 runs (14 atoms, 480 k-points, spin-polarised): from 51 s (bands at 74 k-points) to 1.9 min (bands at 514 k-points) on 16 vCPUs (AMD EPYC), summing to 6.5 min.", "BoltzTraP2, band interpolation and Boltzmann transport, 3 runs (14 atoms, 9 bands): from 4 s (74 irreducible k-points) to 4 s (514 irreducible k-points) on 4 vCPUs (AMD EPYC), summing to 12 s.", "Together these used 1.8 vCPU-hours."]}}